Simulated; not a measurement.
{"formula": "CuZnPdO4", "space_group": "Imma", "property": "a calculation that gave no result", "of": {"calculation": "magnetocrystalline anisotropy", "settings": {"functional": "r2SCAN", "self-consistent": false}}, "method": {"name": "magnetocrystalline anisotropy, for the crystal as relaxed in r²SCAN+U (U = 3 eV on Cu)", "program": "dft"}, "notes": ["The remaining notes are on the crystal's structure and ground state.", "In our tests on ten oxides and oxychlorides of divalent Cu, the gap in r²SCAN with a U missed measured ones by 0.4 eV on average, and was from 1.0 too narrow to 0.4 too wide.", "r²SCAN+U can choose the wrong magnetic order, or give one to a crystal that really has none.", "Where Cu is beyond divalent, the gap and the moments can be false: r²SCAN with a U gave both to LaCuO₃, whose films are paramagnetic metals (Wang et al., arXiv:2504.07369, 2025)."], "structure": {"cell": {"a": 5.699, "b": 5.957, "c": 8.983}, "sites": [["Cu", "4c", 0.25, 0.25, 0.25], ["Zn", "4e", 0, 0.25, 0.6568], ["Pd", "4a", 0, 0, 0], ["O", "8h", 0, 0.0257, 0.223], ["O", "8i", 0.2351, 0.25, 0.9869]], "relaxed_in": "r²SCAN+U (U = 3 eV on Cu)", "starting_structure": "a calculated one from the Alexandria database"}, "ground_state": {"method": "r²SCAN+U", "program": "dft", "energy_above_hull_meV_per_atom": 0, "magnetic_order": "antiferromagnetic"}, "notes_on_the_results": {"notes": ["The anisotropy is not settled, since the spins' response to spin–orbit coupling comes out unstable. An unstable response may be the method's fault, or the calculated collinear order may be no minimum."]}, "run_times": {"this_calculation": ["r²SCAN single point with force-theorem magnetic anisotropy, stopped by an error, 3 runs (28 atoms, 63 k-points, spin-polarised): 2.0 to 3.9 min each on 16 vCPUs (AMD EPYC), summing to 8.4 min."]}}